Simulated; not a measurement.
{"formula": "Y6PSe3S2", "space_group": "C2/m", "property": "Bader charges", "method": {"name": "r²SCAN, with Bader's analysis of the density", "program": "our DFT code", "known_error": "In our tests on over 100 crystals, our DFT code's and VASP's mean charges of an element differed by 0.01 e in the median, and by about 0.3 e at most, in perchlorates, where our DFT code's match a calculation with all the electrons."}, "notes": ["A Bader charge is not an oxidation state: in a salt it's usually smaller, and in an alloy it also counts how the atoms share the space.", "Our own script averages the atoms' charges, and gives any maximum of the density on a bond between two like atoms of a non-metal or metalloid to those atoms.", "Electrons between the atoms, as in an electride, count as an atom's unless the density has a maximum there."], "values": {"mean_charges_e": {"Y": 1.73, "P": -2.26, "Se": -1.54, "S": -1.74}, "mean_basin_volumes_Å3": {"Y": 15.7, "P": 30.1, "Se": 31.8, "S": 27.4}}, "structure": {"cell": {"a": 6.908, "b": 11.963, "c": 7.029, "beta": 109.11}, "sites": [["Y", "4i", 0.253, 0, 0.7746], ["Y", "8j", 0.2392, 0.1638, 0.2258], ["P", "2a", 0, 0, 0], ["Se", "2d", 0, 0.5, 0.5], ["Se", "4h", 0, 0.1677, 0.5], ["S", "4g", 0, 0.3332, 0]], "relaxed_in": "r²SCAN", "starting_structure": "a calculated one from the Alexandria database"}, "ground_state": {"method": "r²SCAN", "program": "our DFT code", "energy_above_hull_meV_per_atom": 0, "magnetic_order": "none"}, "run_times": {"this_property": ["Our DFT code, r²SCAN single point with Bader charges (12 atoms, 7×7×7 k-mesh): 22 s on 16 vCPUs (AMD EPYC)."]}}